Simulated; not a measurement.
{"formula": "Ba3CaMo2O9", "space_group": "C2", "property": "infrared spectrum", "method": {"name": "r²SCAN+U (U = 2.7 eV on Mo), from the harmonic vibrations at Γ and the Born charges, with those charges from Berry phases, and with the electronic permittivity in HSE06", "program": "dft", "known_error": "In our tests of r²SCAN on 200 measured infrared and Raman lines of 41 crystals, half of the frequencies were within 1.6% and nine in ten within 7%, soft ones worst, but no intensity was compared with a measurement; none of those tests was on a magnet."}, "notes": ["In our tests HSE06's electronic permittivity was 5% below the measured one in MnO, and 7 to 25% below PBEsol+U's in four oxides.", "By symmetry, the optical modes are 20A + 22B, seen in both Raman and infrared spectra.", "Only a few kinds of bond are examined in naming a mode's motion, so it may also stretch others.", "The lines are at their harmonic, transverse frequencies. Stability away from Γ wasn't calculated. Intensities are areas, averaged over directions and for a mole of the formula as it's written. A relative one has the largest as 100. Brackets give the direction of the field that is absorbed. Only the main shares of the kinetic energy are given.", "The remaining notes are on the crystal's structure and ground state.", "The gap in r²SCAN+U may be too narrow, but a U on Mo or W can also open a gap in a crystal that is really a metal.", "r²SCAN+U can choose the wrong magnetic order, or give one to a crystal that really has none.", "A U can give moments to a compound with one d electron that really has none, as it does the metal SrVO₃, and VO₂, whose ions really pair.", "With a U, an order of the d orbitals can distort a crystal far more than it really does."], "structure": {"cell": {"a": 10.27, "b": 5.846, "c": 7.241, "beta": 90.74}, "sites": [["Ba", "2a", 0, 0, 0], ["Ba", "4c", 0.1671, 0.4936, 0.3319], ["Ca", "2b", 0, 0.996, 0.5], ["Mo", "4c", 0.1653, 0.4944, 0.8327], ["O", "2a", 0, 0.5008, 0], ["O", "4c", 0.0874, 0.263, 0.6848], ["O", "4c", 0.0919, 0.7333, 0.6954], ["O", "4c", 0.1796, 0.9895, 0.3193], ["O", "4c", 0.2452, 0.2808, 0.0043]], "relaxed_in": "r²SCAN+U (U = 2.7 eV on Mo)", "starting_structure": "a calculated one from the Alexandria database"}, "values": {"infrared_active_lines": 42, "strongest_line_cm-1": 567, "its_intensity_km_per_mol": 2108, "total_intensity_km_per_mol": 17950, "highest_polar_longitudinal_frequency_cm-1": 809, "lines": [{"frequency_cm-1": 81, "symmetry": "A (∥ b)", "relative_intensity": 0, "raman_active": true, "kinetic_energy": "Ba 88%"}, {"frequency_cm-1": 87, "symmetry": "B (⊥ b)", "relative_intensity": 6, "raman_active": true, "kinetic_energy": "Ba 89%"}, {"frequency_cm-1": 87, "symmetry": "A (∥ b)", "relative_intensity": 0, "raman_active": true, "kinetic_energy": "Ba 88%"}, {"frequency_cm-1": 89, "symmetry": "B (⊥ b)", "relative_intensity": 0, "raman_active": true, "kinetic_energy": "Ba 94%"}, {"frequency_cm-1": 90, "symmetry": "A (∥ b)", "relative_intensity": 10, "raman_active": true, "kinetic_energy": "O 69%, Ba 28%"}, {"frequency_cm-1": 94, "symmetry": "A (∥ b)", "relative_intensity": 0, "raman_active": true, "kinetic_energy": "Ba 66%, O 33%"}, {"frequency_cm-1": 97, "symmetry": "B (⊥ b)", "relative_intensity": 1, "raman_active": true, "kinetic_energy": "Ba 92%"}, {"frequency_cm-1": 106, "symmetry": "B (⊥ b)", "relative_intensity": 36, "raman_active": true, "kinetic_energy": "Ba 43%, O 39%, Mo 15%"}, {"frequency_cm-1": 114, "symmetry": "A (∥ b)", "relative_intensity": 29, "raman_active": true, "kinetic_energy": "Ba 48%, O 38%"}, {"frequency_cm-1": 120, "symmetry": "B (⊥ b)", "relative_intensity": 16, "raman_active": true, "kinetic_energy": "O 47%, Ba 37%"}, {"frequency_cm-1": 124, "symmetry": "B (⊥ b)", "relative_intensity": 6, "raman_active": true, "kinetic_energy": "O 87%"}, {"frequency_cm-1": 130, "symmetry": "A (∥ b)", "relative_intensity": 0, "raman_active": true, "kinetic_energy": "O 79%"}, {"frequency_cm-1": 131, "symmetry": "B (⊥ b)", "relative_intensity": 0, "raman_active": true, "kinetic_energy": "O 81%"}, {"frequency_cm-1": 135, "symmetry": "B (⊥ b)", "relative_intensity": 4, "raman_active": true, "kinetic_energy": "O 60%, Ba 23%, Mo 16%"}, {"frequency_cm-1": 136, "symmetry": "A (∥ b)", "relative_intensity": 0, "raman_active": true, "kinetic_energy": "O 70%, Mo 22%"}, {"frequency_cm-1": 202, "symmetry": "A (∥ b)", "relative_intensity": 27, "raman_active": true, "kinetic_energy": "O 56%, Mo 38%"}, {"frequency_cm-1": 225, "symmetry": "B (⊥ b)", "relative_intensity": 8, "raman_active": true, "kinetic_energy": "O 96%"}, {"frequency_cm-1": 244, "symmetry": "A (∥ b)", "relative_intensity": 6, "raman_active": true, "kinetic_energy": "O 59%, Mo 38%"}, {"frequency_cm-1": 257, "symmetry": "B (⊥ b)", "relative_intensity": 68, "raman_active": true, "kinetic_energy": "O 44%, Ca 41%"}, {"frequency_cm-1": 267, "symmetry": "A (∥ b)", "relative_intensity": 4, "raman_active": true, "kinetic_energy": "O 94%"}, {"frequency_cm-1": 268, "symmetry": "B (⊥ b)", "relative_intensity": 37, "raman_active": true, "kinetic_energy": "O 42%, Ca 34%, Mo 23%"}, {"frequency_cm-1": 274, "symmetry": "A (∥ b)", "relative_intensity": 47, "raman_active": true, "kinetic_energy": "O 50%, Ca 45%"}, {"frequency_cm-1": 277, "symmetry": "A (∥ b)", "relative_intensity": 1, "raman_active": true, "kinetic_energy": "O 64%, Mo 35%"}, {"frequency_cm-1": 284, "symmetry": "B (⊥ b)", "relative_intensity": 52, "raman_active": true, "kinetic_energy": "Ca 52%, O 32%"}, {"frequency_cm-1": 302, "symmetry": "B (⊥ b)", "relative_intensity": 40, "raman_active": true, "kinetic_energy": "O 41%, Mo 35%, Ca 23%"}, {"frequency_cm-1": 310, "symmetry": "A (∥ b)", "relative_intensity": 12, "raman_active": true, "kinetic_energy": "O 40%, Ca 34%, Mo 25%"}, {"frequency_cm-1": 322, "symmetry": "B (⊥ b)", "relative_intensity": 23, "raman_active": true, "kinetic_energy": "O 51%, Mo 28%, Ca 19%"}, {"frequency_cm-1": 334, "symmetry": "A (∥ b)", "relative_intensity": 11, "raman_active": true, "kinetic_energy": "O 67%, Mo 30%"}, {"frequency_cm-1": 339, "symmetry": "B (⊥ b)", "relative_intensity": 11, "raman_active": true, "kinetic_energy": "O 75%, Mo 20%"}, {"frequency_cm-1": 361, "symmetry": "A (∥ b)", "relative_intensity": 2, "raman_active": true, "kinetic_energy": "O 88%"}, {"frequency_cm-1": 369, "symmetry": "B (⊥ b)", "relative_intensity": 5, "raman_active": true, "kinetic_energy": "O 94%"}, {"frequency_cm-1": 391, "symmetry": "B (⊥ b)", "relative_intensity": 3, "raman_active": true, "kinetic_energy": "O 85%"}, {"frequency_cm-1": 393, "symmetry": "A (∥ b)", "relative_intensity": 0, "raman_active": true, "kinetic_energy": "O 87%"}, {"frequency_cm-1": 493, "symmetry": "B (⊥ b)", "relative_intensity": 59, "raman_active": true, "kinetic_energy": "O 99%", "motion": "stretches Mo–O"}, {"frequency_cm-1": 549, "symmetry": "A (∥ b)", "relative_intensity": 59, "raman_active": true, "kinetic_energy": "O 94%", "motion": "stretches Mo–O"}, {"frequency_cm-1": 567, "symmetry": "B (⊥ b)", "relative_intensity": 100, "raman_active": true, "kinetic_energy": "O 92%", "motion": "stretches Mo–O"}, {"frequency_cm-1": 591, "symmetry": "A (∥ b)", "relative_intensity": 14, "raman_active": true, "kinetic_energy": "O 92%", "motion": "stretches Mo–O"}, {"frequency_cm-1": 604, "symmetry": "B (⊥ b)", "relative_intensity": 60, "raman_active": true, "kinetic_energy": "O 92%", "motion": "stretches Mo–O"}, {"frequency_cm-1": 638, "symmetry": "B (⊥ b)", "relative_intensity": 8, "raman_active": true, "kinetic_energy": "O 92%", "motion": "stretches Mo–O"}, {"frequency_cm-1": 644, "symmetry": "A (∥ b)", "relative_intensity": 68, "raman_active": true, "kinetic_energy": "O 92%", "motion": "stretches Mo–O"}, {"frequency_cm-1": 768, "symmetry": "B (⊥ b)", "relative_intensity": 17, "raman_active": true, "kinetic_energy": "O 99%", "motion": "stretches Mo–O"}, {"frequency_cm-1": 809, "symmetry": "A (∥ b)", "relative_intensity": 0, "raman_active": true, "kinetic_energy": "O 95%", "motion": "stretches Mo–O"}]}, "ground_state": {"method": "r²SCAN+U", "program": "dft", "energy_above_hull_meV_per_atom": 10, "magnetic_order": "antiferromagnetic"}, "notes_on_the_results": {"notes": ["The Born charges, as means over directions and each element's atoms, are 2.77 for Ba, 3.31 for Ca, 6.16 for Mo and −2.66 for O. A line's dipole needn't follow from the mean Born charges, since their principal values run from 1.90 to 3.21 for Ba, from 5.01 to 7.21 for Mo and from −5.01 to −1.50 for O.", "The remaining notes are on the crystal's structure and ground state.", "The crystal's relaxation began in space group P-3m1 with 15 atoms in the primitive cell, and didn't keep that symmetry."]}, "run_times": {"this_property": ["r²SCAN+U finite-difference Γ-point phonons with their ground state (30 atoms, 60 k-points, spin-polarised): 44 min on 16 vCPUs (Intel Xeon).", "r²SCAN+U single point with Berry-phase polarisation, 46 runs (30 atoms, 140 k-points, spin-polarised): 59 s to 5.4 min each on 16 vCPUs, summing to 2.2 h.", "HSE06 single point (30 atoms, 18 k-points, spin-polarised): 11 min on 16 vCPUs (Intel Xeon).", "HSE06 DFPT permittivity and Born charges with their ground state (30 atoms, 18 k-points, further k-points of its own for the field's response, spin-polarised): 17 min on 32 vCPUs (Intel Xeon).", "Together these used 58 vCPU-hours."]}}